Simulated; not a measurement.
{"formula": "BrF5", "space_group": "Cmc2_1", "property": "Bader charges", "method": {"name": "r²SCAN+rVV10, with Bader's analysis of the density", "program": "our DFT code", "known_error": "In our tests on over 100 crystals, our DFT code's and VASP's mean charges of an element differed by 0.01 e in the median, and by about 0.3 e at most, in perchlorates, where our DFT code's match a calculation with all the electrons."}, "notes": ["Sites are numbered by element in the order of the structure's list, and are given only where an element's atoms differ by 0.05 e or more.", "A Bader charge is not an oxidation state: in a salt it's usually smaller, and in an alloy it also counts how the atoms share the space.", "Our own script averages the atoms' charges, and gives any maximum of the density on a bond between two like atoms of a non-metal or metalloid to those atoms.", "The remaining notes are on the crystal's structure and ground state.", "In a crystal of molecules, the gap in r²SCAN+rVV10 was typically 35 to 45% narrower than by G₀W₀ in our tests."], "caution": "The crystal's structure or ground state is in some doubt; see the notes after the results.", "values": {"mean_charges_e": {"Br": 2.56, "F": -0.51}, "charges_of_unlike_sites_e": {"F1": -0.56, "F2": -0.46, "F3": -0.51, "F4": -0.52}, "mean_basin_volumes_Å3": {"Br": 10.9, "F": 14.9}}, "structure": {"cell": {"a": 6.262, "b": 7.043, "c": 7.769}, "sites": [["Br", "4a", 0, 0.1703, 0], ["F", "4a", 0, 0.0198, 0.1923], ["F", "4a", 0, 0.3517, 0.1475], ["F", "4a", 0, 0.3517, 0.8419], ["F", "8b", 0.2152, 0.3101, 0.5108]], "relaxed_in": "r²SCAN+rVV10", "starting_structure": "a calculated one from the Materials Project"}, "ground_state": {"method": "r²SCAN+rVV10", "program": "our DFT code", "energy_above_hull_meV_per_atom": 6, "magnetic_order": "none"}, "notes_on_the_results": {"notes": ["The remaining notes are on the crystal's structure and ground state.", "The crystal lies 6 meV per atom above another structure of this formula, one built by analogy with a form of NbF₅, in space group P-1."]}, "run_times": {"this_property": ["Our DFT code, r²SCAN+rVV10 single point with Bader charges (12 atoms, 216 k-points): 22 s on 4 vCPUs (AMD EPYC)."]}}